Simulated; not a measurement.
{"formula": "WO3", "space_group": "P-42_1m", "property": "spin–orbit splittings at the band edges", "method": {"name": "r²SCAN with spin–orbit coupling", "program": "dft", "known_error": "In our tests on 11 semiconductors with no atom heavier than tellurium, r²SCAN's split-off energies were typically 5% under the measured ones (in Carrier and Wei, arXiv:cond-mat/0403409), while its gaps are usually too narrow, and its spin splittings have had only one test against measurement (Sakano et al., arXiv:1205.3005)."}, "notes": ["The bands, and so the gap, were made self-consistent with spin–orbit coupling, with no atom moved.", "The remaining notes are on the crystal's structure and ground state.", "The gap in r²SCAN is typically 20 to 30% too narrow, by our tests."], "values": {"r²SCAN_gap_without_the_coupling_eV": 1.64, "r²SCAN_gap_with_the_coupling_eV": 1.56, "valence_top_at": "Z", "conduction_bottom_at": "Γ", "valence_spin_splitting_meV": 0, "valence_spin_splitting_coefficient_α_eV_Å": "under 0.05", "conduction_spin_splitting_meV": 0, "conduction_spin_splitting_coefficient_α_eV_Å": "under 0.05"}, "measured": ["Measured on WO3 (phase not stated): band gap 2.7 eV (indirect, approximate).", "Measured on WO3 (P21/c): band gap 2.75 eV (crystalline).", "Measured on WO3 (monoclinic, P21/c): band gap 2.8 eV."], "structure": {"cell": {"a": 7.563, "c": 3.901}, "sites": [["W", "4e", 0.2309, 0.7309, 0.0598], ["O", "4e", 0.2438, 0.7438, 0.5093], ["O", "8f", 0.0057, 0.2509, 0.005]], "relaxed_in": "r²SCAN", "starting_structure": "a calculated one from the Materials Project"}, "ground_state": {"method": "r²SCAN", "program": "dft", "energy_above_hull_meV_per_atom": 0, "magnetic_order": "none"}, "notes_on_the_results": {"notes": ["Without the coupling, neither edge is a threefold level that lies clear of the other bands, so no split-off energy is given.", "Spins at the valence edge: the band's two branches lie within 1 meV of each other. Near Z they have no splitting that is linear in k, or one with a coefficient under 0.05 eV Å.", "Spins at the conduction edge: the band's two branches lie within 1 meV of each other. Near Γ they have no splitting that is linear in k, or one with a coefficient under 0.05 eV Å."]}, "run_times": {"this_property": ["r²SCAN+SOC single point with band energies (16 atoms, 54 k-points, with a search for the band edges): 4.2 min on 16 vCPUs (Intel Xeon)."]}}